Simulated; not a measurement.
{"formula": "LiSr2US5", "space_group": "Cmc2_1", "property": "Bader charges", "method": {"name": "r²SCAN, with Bader's analysis of the density", "program": "our DFT code", "known_error": "In our tests on over 100 crystals, our DFT code's and VASP's mean charges of an element differed by 0.01 e in the median, and by about 0.3 e at most, in perchlorates, where our DFT code's match a calculation with all the electrons."}, "notes": ["Sites are numbered by element in the order of the structure's list, and are given only where an element's atoms differ by 0.05 e or more.", "A Bader charge is not an oxidation state: in a salt it's usually smaller, and in an alloy it also counts how the atoms share the space.", "Our own script averages the atoms' charges, and gives any maximum of the density on a bond between two like atoms of a non-metal or metalloid to those atoms.", "The values leave out spin–orbit coupling.", "The remaining notes are on the crystal's structure and ground state.", "A partly filled 5f shell has several states in r²SCAN, and a calculation can end in one that is up to 0.1 eV per atom above the lowest, with another gap and another ranking of the magnetic orders.", "The ground state's moments on uranium are the spins alone, without the orbital moments that spin–orbit coupling brings. The real moments on uranium, and their order, may be quite different, or they may vanish.", "r²SCAN puts the filled 5f levels of uranium too high and the empty ones too low, so the real gap may be much wider than r²SCAN's.", "With spin–orbit coupling a gap in r²SCAN is usually too narrow, so it needn't be nearer the real one than the gap without.", "r²SCAN can choose the wrong magnetic order, or give one to a crystal that really has none."], "caution": "The crystal's structure or ground state is in some doubt; see the notes after the results.", "values": {"mean_charges_e": {"Li": 0.88, "Sr": 1.55, "U": 2.15, "S": -1.23}, "charges_of_unlike_sites_e": {"S1": -1.49, "S2": -1.22, "S3": -1.14, "S4": -1.15, "S5": -1.16}, "mean_basin_volumes_Å3": {"Li": 3.6, "Sr": 19.4, "U": 18.5, "S": 31.9}}, "structure": {"cell": {"a": 4.093, "b": 17.034, "c": 12.639}, "sites": [["Li", "4a", 0, 0.0569, 0], ["Sr", "4a", 0, 0.3807, 0.1348], ["Sr", "4a", 0, 0.4084, 0.7724], ["U", "4a", 0, 0.2857, 0.4239], ["S", "4a", 0, 0, 0.6684], ["S", "4a", 0, 0.1355, 0.4453], ["S", "4a", 0, 0.2029, 0.0584], ["S", "4a", 0, 0.2248, 0.7842], ["S", "4a", 0, 0.431, 0.396]], "relaxed_in": "r²SCAN", "starting_structure": "a calculated one from the Alexandria database"}, "ground_state": {"method": "r²SCAN", "program": "our DFT code", "energy_above_hull_meV_per_atom": 30, "magnetic_order": "antiferromagnetic"}, "notes_on_the_results": {"notes": ["The remaining notes are on the crystal's structure and ground state.", "The ground state's band edges weren't searched for again with spin–orbit coupling, so its gap with that may be too wide."]}, "run_times": {"this_property": ["Our DFT code, r²SCAN single point with Bader charges (36 atoms, 72 k-points, spin-polarised): 2.5 min on 16 vCPUs (Intel Xeon)."]}}